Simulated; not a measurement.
{"formula": "ZnSiP2", "space_group": "I-42d", "property": "point defect", "of": {"defect": "Zn on Si's site"}, "method": {"name": "r²SCAN supercell at one k-point, searched from several starting structures in PBEsol, corrected for its size, and set against HSE06's band edges", "program": "VASP 6.6.1, with our DFT code for the band edges and the permittivity, and pydefect 0.10.1 for the correction", "known_error": "This sort of defect wasn't checked systematically, but donors' levels deeper than 0.1 eV were 0.4 eV from measured ones on average, and anion vacancies' 0.6 eV; formation energies were 0.5 eV off for Schottky and Frenkel pairs, nearly all in halides, and a like calculation of neutral oxygen vacancies was 0.8 eV off."}, "notes": ["Charges from +2 to −2 were calculated, in a supercell of 48 atoms whose images lie 10.0 Å apart. There, at one mean-value k-point, away from Γ, VASP relaxed twelve defect structures with PBEsol, and then, with r²SCAN, the best at each charge that the defect held. A relaxation stops, often at its first step in the second functional, once it is predicted to gain under 4 meV more in the first or 8 meV in the second, and that gain is counted. One that runs out of steps may have up to 50 meV left. The size correction (after Kumagai and Oba) uses a static permittivity of 11.2 to 11.3 by axis.", "The remaining notes are on the crystal's structure and ground state.", "The gap in r²SCAN is typically 20 to 30% too narrow, by our tests."], "caution": "Some of these results are doubtful; see the notes after them.", "values": {"host_band_gap_eV": 1.99, "stable_charges": [0, -1, -2], "transition_levels": [{"charges": "0/-1", "above_valence_band_eV": 0.2, "below_conduction_band_eV": 1.79, "kind": "probably a shallow acceptor"}, {"charges": "-1/-2", "above_valence_band_eV": 0.62, "below_conduction_band_eV": 1.37}], "formation_energy_with_fermi_level_at_valence_band_top_eV": {"0": 2.06, "-1": 2.25, "-2": 2.87}, "formation_energy_with_fermi_level_in_mid_gap_eV": 0.89, "growth_for_these_energies": {"favours_the_defect": "most", "chemical_potentials_from_elements_at_0_K_eV": {"Zn": -0.2, "Si": -0.62}, "in_equilibrium_with": ["solid ZnP₂ from the Materials Project", "solid Zn₃P₂ from the Materials Project"]}, "opposite_growth": {"chemical_potentials_from_elements_at_0_K_eV": {"Zn": -0.89, "Si": 0.0}, "in_equilibrium_with": ["solid SiP from the Materials Project"], "adds_to_formation_energy_eV": 1.32}, "unpaired_electrons": {"0": 0, "-1": 1, "-2": 0}}, "structure": {"cell": {"a": 5.378, "c": 10.466}, "sites": [["Zn", "4a", 0, 0, 0], ["Si", "4b", 0, 0, 0.5], ["P", "8d", 0.2668, 0.25, 0.125]], "relaxed_in": "r²SCAN", "starting_structure": "a calculated one from the Open Quantum Materials Database"}, "ground_state": {"method": "r²SCAN", "program": "our DFT code", "energy_above_hull_meV_per_atom": 0, "magnetic_order": "none"}, "notes_on_the_results": {"notes": ["Aligned by the mean electrostatic potential, HSE06's valence-band top lies 0.33 eV below r²SCAN's, and its conduction-band bottom 0.10 eV above r²SCAN's, whose gap is 1.57 eV with the supercell's settings. Unless it is said below, a deep level stays put while those edges move, so its depth changes by that edge's shift.", "At a charge of 0 and −1 the hole has a wide orbital made of the band's own states, so that hole's energy is counted from the valence-band top, and moves with it from r²SCAN to HSE06.", "At a charge of −2, it has 4 P at 2.32 Å, where Si had 4 P at 2.26 Å. At a charge of −1, with one unpaired electron and 33% of the atoms' spin on two P, it has 4 P at 2.30 to 2.37 Å, where Si had 4 P at 2.26 Å. At a charge of 0, it has 4 P at 2.28 to 2.37 Å, where Si had 4 P at 2.26 Å.", "The following capture's numbers are only for information, and aren't settled, since a carrier has a wide orbital, which so small a cell confines. At a charge of −1 the defect can capture an electron from the conduction-band bottom, which frees 1.37 eV. The atoms then move, by 0.9 amu^½ Å in mass-weighted distance, and give 0.11 eV to phonons, so the emission peaks at 1.26 eV. Of that relaxation, 0.04 eV is the correction for the cell's size, mostly for the ions' polarisation beyond it. The motion and its forces are only those within the cell. They relax too little within the cell for the phonons' energy to be told from noise, but by a classical estimate the band is 0.18 eV wide at half its height at 300 K. As it came, that energy is 38 meV, for a Huang–Rhys factor of 2.8, which is only for information. The two states' parabolas cross 3.6 eV up, which is the classical barrier to capture without light. Any error in HSE06's gap passes into these energies.", "With the Fermi level at the valence-band top, the formation energy is 2.74 eV at a charge of +2 and 2.23 eV at +1. By these runs those charges are never stable, and in a larger cell the defect may not keep them.", "With the Fermi level less than 0.55 eV below the conduction-band bottom its energy is below zero, so it would form until it had pushed the Fermi level back.", "The level (0/−1) is probably shallow, since nearly all of its depth is the correction for the cell's size. Only the nearest neighbours are listed, so longer bonds may be left out."]}, "run_times": {"this_property": ["Our DFT code, r²SCAN single point (8 atoms, 75 k-points): 4 s on 4 vCPUs (AMD EPYC).", "Our DFT code, HSE06 single point with band energies (8 atoms, 75 k-points, bands at 2 k-points): 25 s on 16 vCPUs (AMD EPYC).", "Our DFT code, r²SCAN single point with band energies (8 atoms, 147 k-points, bands at 4 k-points): 4 s on 4 vCPUs (AMD EPYC).", "Our DFT code, r²SCAN DFPT Γ-point phonons, permittivity and Born charges with their ground state (8 atoms, 5×5×5 k-mesh, further k-points of its own for the field's response): 18 s on 16 vCPUs (AMD EPYC).", "pydefect, finite-size charge corrections, 14 runs: 2 to 3 s each on 4 vCPUs (AMD EPYC), summing to 29 s.", "Its runs, timed or not, include those on the perfect crystal, and any on an element, but not those behind its hull of competing phases."]}}